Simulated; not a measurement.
{"formula": "Rh2PtSb", "space_group": "Immm", "property": "relaxed structure and formation energy", "method": {"name": "r²SCAN", "program": "our DFT code", "known_error": "On compounds other than oxides and halides in our tests, it missed measured formation enthalpies by 0.06 eV per atom and volumes by 1.6% on average. Its competing phases and elements may have used any of our builds. Put on one zero, their energies agreed within 0.13 meV per atom in nine of ten, but about one magnetic run in fifty ended in another state."}, "notes": ["A learned potential took the relaxation's first steps, and DFT finished it. No distortion of lower symmetry was looked for, except any that an order of spins or orbitals brings, so the crystal may be unstable against one.", "The values with spin–orbit coupling rest on a further run, with no atom moved. All the others leave it out. In our tests on six compounds, our DFT code and VASP differed by 0.01 eV per atom on average in the coupling's effect on the formation energy.", "The hull is built from a list of measured and predicted phases of these elements, in the same method. Most of those were relaxed by a learned potential and then loosely by DFT, which in a few left the potential's cell as it was.", "In our tests the cohesive energies of 22 transition metals missed by 0.4 eV per atom on average, and a compound carries its elements' errors in proportion.", "The states at the Fermi level are averaged over about 0.1 eV.", "The formation energy is relative to fcc Rh, fcc Pt and rhombohedral Sb.", "This is the lowest state found from seven collinear starts."], "structure": {"cell": {"a": 4.009, "b": 4.2, "c": 7.438}, "sites": [["Rh", "4i", 0, 0, 0.2601], ["Pt", "2b", 0, 0.5, 0.5], ["Sb", "2d", 0.5, 0, 0.5]], "relaxed_in": "r²SCAN", "before_relaxation": {"source": "a calculated one from the Alexandria database", "space_group": "Immm", "cell": {"a": 4.024, "b": 4.263, "c": 7.5}, "sites": [["Rh", "4i", 0, 0, 0.2617], ["Pt", "2b", 0, 0.5, 0.5], ["Sb", "2d", 0.5, 0, 0.5]]}}, "values": {"formation_energy_eV_per_atom": -0.203, "energy_above_hull_meV_per_atom": 89, "cohesive_energy_eV_per_atom": 4.98, "band_gap_eV": 0.0, "states_at_fermi_level_per_eV_per_atom": 1.09, "unenhanced_sommerfeld_coefficient_mJ_per_K2_per_mol_of_atoms": 2.56, "density_g_per_cm3": 13.86, "volume_Å3_per_atom": 15.65, "magnetic_order": "none", "formation_energy_with_spin_orbit_eV_per_atom": -0.187, "band_gap_with_spin_orbit_eV": 0.0, "states_at_fermi_level_with_spin_orbit_per_eV_per_atom": 1.1, "dimensions_of_bonding": 3, "is_polar": false, "nearest_neighbours_Å": {"Rh–Sb": 2.68, "Rh–Pt": 2.76}, "neighbours": {"Rh": "4 Sb (2 at 2.68 and 2 at 2.86 Å), 4 Pt (2 at 2.76 and 2 at 2.79 Å) and 4 Rh at 2.91 Å [cuboctahedron]", "Pt": "8 Rh (4 at 2.76 and 4 at 2.79 Å) and 4 Sb at 2.90 Å [cuboctahedron]", "Sb": "8 Rh (4 at 2.68 and 4 at 2.86 Å) and 4 Pt at 2.90 Å [cuboctahedron]"}, "lowest_mixture_of_other_formulas": [{"formula": "Rh3Sb2", "space_group": "Cmcm", "share_of_atoms": 0.625, "formation_energy_eV_per_atom": -0.449, "structure_is_from": "our own calculations"}, {"formula": "RhPt2", "space_group": "Immm", "share_of_atoms": 0.375, "formation_energy_eV_per_atom": -0.028, "structure_is_from": "Alexandria"}], "energy_above_that_mixture_meV_per_atom": 89}, "notes_on_the_results": {"notes": ["Another structure of this formula, one from Alexandria in space group P4/mmm, lies 75 meV per atom below the crystal. That structure has a formation energy of −0.278 eV per atom and 15.5 Å³ per atom, and is listed with 4 atoms in its primitive cell. On its own mesh of k-points, that structure's gap is zero in r²SCAN."]}, "run_times": {"relaxation_and_ground_state": ["The learned potential PET-MAD, first guess at the structure, which DFT may not use (4 atoms): 8 s on 4 vCPUs (AMD EPYC).", "Our DFT code, r²SCAN single point, 15 runs: from 9 s (4 atoms, 576 k-points, light settings) to 45 s (8 atoms, 288 k-points, spin-polarised, light settings) on 4 vCPUs (Intel Xeon), summing to 5.7 min.", "Our DFT code, r²SCAN relaxation (4 atoms, 600 k-points, 6 steps): 21 s on 4 vCPUs (Intel Xeon).", "Our DFT code, r²SCAN relaxation, 5 runs (4 atoms, 3,456 k-points, 6 steps): from 18 s to 56 s (both of those: spin-polarised) on 16 vCPUs, summing to 2.8 min.", "Our DFT code, r²SCAN single point with band energies (4 atoms, 720 k-points, bands at 520 k-points): 27 s on 4 vCPUs (Intel Xeon).", "Our DFT code, r²SCAN single point with density of states (4 atoms, 14×14×14 k-mesh): 34 s on 4 vCPUs (Intel Xeon).", "Our DFT code, r²SCAN+SOC single point with density of states (4 atoms, 14×14×14 k-mesh): 77 s on 16 vCPUs (Intel Xeon).", "Together these used 93 vCPU-minutes."]}}